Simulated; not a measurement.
{"series": "The ions of VEt₄₋ₙClₙ, in the gas", "what_changes": "the number of Et ligands that Cl replaces, n", "about": "These values are gathered from the members' own records, and the series may have further members that aren't given here. A pair of members is compared in the methods that have both. The methods disagree on it if two put it in opposite orders, each by more than any stated margin, and it's otherwise too close to tell if one is within that margin. Signs are counted likewise. A percentage is null where the mean size is within the margin. Agreement between methods doesn't show that they're right.", "quantities": [{"quantity": "the vertical ionisation energy, in eV", "methods_and_checks": ["Single points in PySCF, in a triple-zeta basis with diffuse functions (quadruple zeta for CCSD(T)), on ωB97X-D3(BJ) structures, with a shared spin–orbit shift and, unless the value is vertical, zero-point energy. A member may never have been made. The check that follows covers only the members that are marked as within it. On 24 measured vertical ionisation energies of transition metals' compounds (d⁰ and d¹⁰ halides and oxides, metallocenes and two carbonyls), ωB97M-V is off by a mean of 0.22 eV (2.3%), which passes the limit of 5% that was set beforehand, as do its trends."], "members": [{"member": "VEt4", "ωB97M-V": 6.9, "PBE0-D3(BJ)": 6.78, "r²SCAN-D4": 6.47, "B2GP-PLYP-D3(BJ)": 6.39}, {"member": "VEtCl3", "note": "ωB97M-V is 0.48 eV from CCSD(T) for this value, so the main value is unsure. CCSD(T) is unsure, since its triples move it by 0.87 eV for this value. Its own record has more doubts.", "ωB97M-V": 8.96, "PBE0-D3(BJ)": 8.76, "r²SCAN-D4": 8.27, "B2GP-PLYP-D3(BJ)": 8.05, "CCSD(T)": 8.48}, {"member": "VCl4", "note": "ωB97M-V is 0.75 eV from CCSD(T) for this value, so the main value is unsure. CCSD(T) is unsure, since its triples move it by 1.27 eV for this value.", "ωB97M-V": 9.72, "PBE0-D3(BJ)": 9.44, "r²SCAN-D4": 8.86, "B2GP-PLYP-D3(BJ)": 8.36, "CCSD(T)": 8.97}], "agreement": {"margin": 0.05, "all methods": {"on_each_member's_sign": {"agree": 3, "disagree": 0}, "on_each_pair's_order": {"agree": 3, "disagree": 0}}, "PBE0-D3(BJ) against ωB97M-V": {"on_each_member's_sign": {"agree": 3, "disagree": 0}, "on_each_pair's_order": {"agree": 3, "disagree": 0}, "mean_difference": -0.2, "mean_absolute_difference_as_percent_of_the_mean_size": 2.3, "mean_absolute_difference_in_changes_between_members_as_percent_of_their_mean_size": 5.7}, "r²SCAN-D4 against ωB97M-V": {"on_each_member's_sign": {"agree": 3, "disagree": 0}, "on_each_pair's_order": {"agree": 3, "disagree": 0}, "mean_difference": -0.66, "mean_absolute_difference_as_percent_of_the_mean_size": 7.7, "mean_absolute_difference_in_changes_between_members_as_percent_of_their_mean_size": 15.2}, "B2GP-PLYP-D3(BJ) against ωB97M-V": {"on_each_member's_sign": {"agree": 3, "disagree": 0}, "on_each_pair's_order": {"agree": 3, "disagree": 0}, "mean_difference": -0.927, "mean_absolute_difference_as_percent_of_the_mean_size": 10.9, "mean_absolute_difference_in_changes_between_members_as_percent_of_their_mean_size": 30.1}, "CCSD(T) against ωB97M-V": {"on_each_member's_sign": {"agree": 2, "disagree": 0}, "on_each_pair's_order": {"agree": 1, "disagree": 0}, "mean_difference": -0.615, "mean_absolute_difference_as_percent_of_the_mean_size": 6.6, "mean_absolute_difference_in_changes_between_members_as_percent_of_their_mean_size": 35.5}}}, {"quantity": "the adiabatic ionisation energy, in eV", "methods_and_checks": ["Single points in PySCF, in a triple-zeta basis with diffuse functions (quadruple zeta for CCSD(T)), on ωB97X-D3(BJ) structures, with a shared spin–orbit shift and, unless the value is vertical, zero-point energy. A member may never have been made. Each ion has the lowest form that any start reached. Other isomers weren't searched for, and may lie lower. The check that follows covers only the members that are marked as within it. On 23 measured adiabatic ionisation energies of transition metals' compounds (small oxides, carbonyls, Cp compounds and three monofluorides), ωB97M-V is off by a mean of 0.22 eV (2.9%), which passes the limit of 5% that was set beforehand, as do its trends."], "members": [{"member": "VEt4", "note": "VEt4⁺ has 3 new V–C contacts at a bonding distance (2.36, 2.39 Å), 4 new V–H contacts at a bonding distance (1.93, 1.94, 2.09, 2.10 Å) and 1 new C–C contact at a bonding distance (1.53 Å). So this value isn't comparable with an intact ion's.", "ωB97M-V": 5.51, "PBE0-D3(BJ)": 5.49, "r²SCAN-D4": 5.8, "B2GP-PLYP-D3(BJ)": 5.75}, {"member": "VEtCl3", "note": "ωB97M-V is 0.42 eV from CCSD(T) for this value, so the main value is unsure. CCSD(T) is unsure, since its triples move it by 0.75 eV for this value. Its own record has more doubts.", "ωB97M-V": 8.72, "PBE0-D3(BJ)": 8.54, "r²SCAN-D4": 8.13, "B2GP-PLYP-D3(BJ)": 7.85, "CCSD(T)": 8.3}, {"member": "VCl4", "note": "ωB97M-V is 0.60 eV from CCSD(T) for this value, so the main value is unsure. CCSD(T) is unsure, since its triples move it by 1.00 eV for this value.", "ωB97M-V": 9.51, "PBE0-D3(BJ)": 9.27, "r²SCAN-D4": 8.8, "B2GP-PLYP-D3(BJ)": 8.42, "CCSD(T)": 8.9}], "agreement": {"margin": 0.05, "all methods": {"on_each_member's_sign": {"agree": 3, "disagree": 0}, "on_each_pair's_order": {"agree": 3, "disagree": 0}}, "PBE0-D3(BJ) against ωB97M-V": {"on_each_member's_sign": {"agree": 3, "disagree": 0}, "on_each_pair's_order": {"agree": 3, "disagree": 0}, "mean_difference": -0.147, "mean_absolute_difference_as_percent_of_the_mean_size": 1.9, "mean_absolute_difference_in_changes_between_members_as_percent_of_their_mean_size": 5.5}, "r²SCAN-D4 against ωB97M-V": {"on_each_member's_sign": {"agree": 3, "disagree": 0}, "on_each_pair's_order": {"agree": 3, "disagree": 0}, "mean_difference": -0.337, "mean_absolute_difference_as_percent_of_the_mean_size": 6.7, "mean_absolute_difference_in_changes_between_members_as_percent_of_their_mean_size": 25.0}, "B2GP-PLYP-D3(BJ) against ωB97M-V": {"on_each_member's_sign": {"agree": 3, "disagree": 0}, "on_each_pair's_order": {"agree": 3, "disagree": 0}, "mean_difference": -0.573, "mean_absolute_difference_as_percent_of_the_mean_size": 9.3, "mean_absolute_difference_in_changes_between_members_as_percent_of_their_mean_size": 33.3}, "CCSD(T) against ωB97M-V": {"on_each_member's_sign": {"agree": 2, "disagree": 0}, "on_each_pair's_order": {"agree": 1, "disagree": 0}, "mean_difference": -0.515, "mean_absolute_difference_as_percent_of_the_mean_size": 5.7, "mean_absolute_difference_in_changes_between_members_as_percent_of_their_mean_size": 24.1}}}, {"quantity": "the adiabatic electron affinity, in eV", "methods_and_checks": ["Single points in PySCF, in a triple-zeta basis with diffuse functions (quadruple zeta for CCSD(T)), on ωB97X-D3(BJ) structures, with a shared spin–orbit shift and, unless the value is vertical, zero-point energy. A member may never have been made. Each ion has the lowest form that any start reached. Other isomers weren't searched for, and may lie lower. The check that follows covers only the members that are marked as within it. On 36 measured adiabatic electron affinities of transition metals' compounds (mostly oxides and carbonyls, with only two halides), ωB97M-V is off by a mean of 0.20 eV (9.8%), which passes the limit of 12% that was set beforehand, as do its trends."], "members": [{"member": "VEt4", "ωB97M-V": 1.56, "PBE0-D3(BJ)": 1.38, "r²SCAN-D4": 1.18, "B2GP-PLYP-D3(BJ)": 1.24}, {"member": "VEtCl3", "note": "In the reference determinant of B2GP-PLYP-D3(BJ), VEtCl3 is a mixture of spins (⟨S²⟩ is 0.95, against 0.75 for a pure doublet), which makes B2GP-PLYP-D3(BJ) less sure.", "ωB97M-V": 3.45, "PBE0-D3(BJ)": 3.21, "r²SCAN-D4": 2.89, "B2GP-PLYP-D3(BJ)": 3.29, "CCSD(T)": 3.14}, {"member": "VCl4", "note": "ωB97M-V is 0.41 eV from CCSD(T) for this value, so the main value is unsure. CCSD(T) is unsure, since its triples move it by 0.87 eV for this value.", "ωB97M-V": 4.28, "PBE0-D3(BJ)": 3.98, "r²SCAN-D4": 3.58, "B2GP-PLYP-D3(BJ)": 3.73, "CCSD(T)": 3.87}], "agreement": {"margin": 0.05, "all methods": {"on_each_member's_sign": {"agree": 3, "disagree": 0}, "on_each_pair's_order": {"agree": 3, "disagree": 0}}, "PBE0-D3(BJ) against ωB97M-V": {"on_each_member's_sign": {"agree": 3, "disagree": 0}, "on_each_pair's_order": {"agree": 3, "disagree": 0}, "mean_difference": -0.24, "mean_absolute_difference_as_percent_of_the_mean_size": 7.8, "mean_absolute_difference_in_changes_between_members_as_percent_of_their_mean_size": 4.4}, "r²SCAN-D4 against ωB97M-V": {"on_each_member's_sign": {"agree": 3, "disagree": 0}, "on_each_pair's_order": {"agree": 3, "disagree": 0}, "mean_difference": -0.547, "mean_absolute_difference_as_percent_of_the_mean_size": 17.7, "mean_absolute_difference_in_changes_between_members_as_percent_of_their_mean_size": 11.8}, "B2GP-PLYP-D3(BJ) against ωB97M-V": {"on_each_member's_sign": {"agree": 3, "disagree": 0}, "on_each_pair's_order": {"agree": 3, "disagree": 0}, "mean_difference": -0.343, "mean_absolute_difference_as_percent_of_the_mean_size": 11.1, "mean_absolute_difference_in_changes_between_members_as_percent_of_their_mean_size": 14.3}, "CCSD(T) against ωB97M-V": {"on_each_member's_sign": {"agree": 2, "disagree": 0}, "on_each_pair's_order": {"agree": 1, "disagree": 0}, "mean_difference": -0.36, "mean_absolute_difference_as_percent_of_the_mean_size": 9.3, "mean_absolute_difference_in_changes_between_members_as_percent_of_their_mean_size": 12.0}}}, {"quantity": "the peak of the total cross section for ionisation by electrons, in Å²", "methods_and_checks": ["The binary-encounter-Bethe (BEB) model, on PySCF's Hartree–Fock orbitals with its threshold moved to DFT's ionisation energy, or on G₀W₀'s levels from ωB97X-D3(BJ). Both have core potentials beyond Ne. On 1 measured peak cross section of a transition metal's compound, BEB on Hartree–Fock's levels is off by 0.30 Å² (2.0%), but that is too few to judge."], "members": [{"member": "VEt4", "BEB on Hartree–Fock's levels": 26.3, "BEB on G₀W₀'s levels": 30.3}, {"member": "VEtCl3", "note": "In the reference determinant of B2GP-PLYP-D3(BJ), VEtCl3 is a mixture of spins (⟨S²⟩ is 0.95, against 0.75 for a pure doublet), which makes B2GP-PLYP-D3(BJ) less sure.", "BEB on Hartree–Fock's levels": 16.9, "BEB on G₀W₀'s levels": 19.6}, {"member": "VCl4", "BEB on Hartree–Fock's levels": 14.3, "BEB on G₀W₀'s levels": 16.6}], "agreement": {"BEB on G₀W₀'s levels against BEB on Hartree–Fock's levels": {"on_each_member's_sign": {"agree": 3, "disagree": 0}, "on_each_pair's_order": {"agree": 3, "disagree": 0}, "mean_difference": 3.0, "mean_absolute_difference_as_percent_of_the_mean_size": 15.7, "mean_absolute_difference_in_changes_between_members_as_percent_of_their_mean_size": 14.2}}}, {"quantity": "the mean static electronic polarisability, in Å³", "methods_and_checks": ["ωB97M-V without its VV10 term, in PySCF, with all electrons in x2c-TZVPPall and diffuse functions. The polarisability is the electronic part alone, from the dipole in small static fields. The check that follows covers only the members that are marked as within it. On 16 measured polarisabilities (of hydrides, halides, three metallocenes and OsO4), ωB97M-V is off by a mean of 0.31 Å³ (3.6%), which passes the limit of 6% that was set beforehand, as do its trends."], "members": [{"member": "VEt4", "ωB97M-V": 22.0}, {"member": "VEtCl3", "note": "In the reference determinant of B2GP-PLYP-D3(BJ), VEtCl3 is a mixture of spins (⟨S²⟩ is 0.95, against 0.75 for a pure doublet), which makes B2GP-PLYP-D3(BJ) less sure.", "ωB97M-V": 16.0}, {"member": "VCl4", "ωB97M-V": 14.3}]}]}